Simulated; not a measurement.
{"formula": "Sr2YNbO6", "space_group": "Fm-3m", "property": "orbital make-up of the electronic states", "method": {"name": "r²SCAN, with Löwdin's projections of the states", "program": "our DFT code", "known_error": "In our tests on 61 crystals, our DFT code and VASP agreed within 0.05 eV on a centre and 1 point on a share nine times in ten, but another choice of orbitals often changes a share by 10 to 60% of itself, and typically moves a centre by 0.1 eV, or by 0.3 for an early metal's d and 0.7 for a metal's p."}, "notes": ["Our DFT code projects the states on free atoms' orbitals, made orthogonal by Löwdin's method, and our own script averages over energy, so counts and shares are approximate.", "A shell's centre is the mean energy of the middle 80% of its filled states, over all its element's atoms, and its marks are the means around their 10% and 90% points. Its count includes its share of the bonds, so a formally empty shell has one too.", "What a shell has below the lowest energy that is counted, as in the 2s bands of N, O and F, is left out, so its count can be short.", "Energies are from the valence-band top, and states are counted down to −12 eV. A shell may have gaps between its marks, so its centre is a mean and needn't be a level. Weight in a distant band can pull a mark far out, and the centre too.", "The shares of the highest filled and the lowest empty state are means over any states that are degenerate with them. Those within 0.3 eV can differ, since a flatter band nearby can outweigh that state.", "The rest of the states lies in shells that aren't named, such as most elements' outer s, or in no orbital, as between the atoms. Most metals' empty p shells aren't projected on, so their neighbours' counts and shares take in part of that weight.", "The empty d shell of Sr is projected on for the shares, and not for the counts.", "The d shells of Sr and Y are wide enough to take in part of the neighbours' states, so their weight in the filled states can be too high.", "The remaining notes are on the crystal's structure and ground state.", "In a wide-gap oxide of Ti, V, Nb, Ta, Mo or W, the gap in r²SCAN is typically 0 to 15% below the measured edge of absorption, by our tests."], "structure": {"cell": {"a": 8.344}, "sites": [["Sr", "8c", 0.25, 0.25, 0.25], ["Y", "4a", 0, 0, 0], ["Nb", "4b", 0.5, 0.5, 0.5], ["O", "24e", 0.263, 0, 0]], "relaxed_in": "r²SCAN", "starting_structure": "a calculated one from the Materials Project"}, "values": {"filled_shells": {"Y 4d": {"electrons_per_atom": 1.3, "centre_eV": -2.52, "lower_mark_eV": -3.9, "upper_mark_eV": -1.1}, "Nb 4d": {"electrons_per_atom": 2.5, "centre_eV": -3.51, "lower_mark_eV": -4.0, "upper_mark_eV": -2.8}, "O 2p": {"electrons_per_atom": 5.0, "centre_eV": -1.81, "lower_mark_eV": -3.6, "upper_mark_eV": -0.5}}, "shares_within_0.3_eV_of_the_valence_band_top_percent": {"O 2p": 97, "Sr 4d": 2, "the rest": 1}, "shares_within_0.3_eV_of_the_conduction_band_bottom_percent": {"Nb 4d": 61, "Y 4d": 21, "O 2p": 8, "Sr 4d": 8, "the rest": 3}, "shares_of_the_highest_filled_state_percent": {"O 2p": 99, "the rest": 1}, "shares_of_the_lowest_empty_state_percent": {"Nb 4d": 56, "Y 4d": 26, "Sr 4d": 8, "O 2p": 7, "the rest": 2}}, "ground_state": {"method": "r²SCAN", "program": "our DFT code", "energy_above_hull_meV_per_atom": 69, "magnetic_order": "none"}, "notes_on_the_results": {"notes": ["The remaining notes are on the crystal's structure and ground state.", "The crystal lies 69 meV per atom above another structure of this formula, a measured one (COD 2100265) in space group P2_1/c."]}, "run_times": {"this_property": ["Our DFT code, r²SCAN single point with density of states, 2 runs (10 atoms, 5×5×5 k-mesh, 12×12×12 k-mesh for the density of states): 8 to 9 s each on 16 vCPUs.", "Of these, the runs added for the analysis of the shells (methods run: r²SCAN) used 2.4 vCPU-minutes.", "Of these, the runs added for the analysis of the band edges (methods run: r²SCAN) used 2.1 vCPU-minutes.", "A calculation may also rest on runs that weren't added for it."]}}